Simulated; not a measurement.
{"formula": "Mg2SiO4", "space_group": "Pnma", "property": "an insulator's quasiparticle gap, as photoemission measures it", "method": {"name": "a repeat of G₀W₀, starting from the crystal as relaxed in r²SCAN", "program": "VASP 6.6.1", "settings": {"start": "r²SCAN"}, "as_run": ["G₀W₀ was repeated only on a coarser k-mesh and with the smaller bases, with no estimate of the repeat's own error. The corrections for finer meshes and for the largest basis are our DFT code's in both results, and are unchecked."], "by_quantity": ["band gap, least direct gap: G₀W₀ from r²SCAN"], "the_first_calculation_in_general": "One step of many-body perturbation theory corrects a starting functional's band edges for screened exchange and correlation. Excitons, phonons and spin–orbit coupling, which usually lower absorption edges, are left out. Started from r²SCAN it averaged 0.1 eV above 24 simple solids' measured gaps, and started from HSE06 0.3, scattering by 0.2. From r²SCAN, shallow filled d levels left gaps too narrow, by 1.4 eV in CuCl and 0.5 in ZnO, probably partly because our basis is incomplete. Our DFT code calculates the quasiparticle levels. Our own scripts extrapolate them in plane waves and k-points, interpolate the corrections onto the crystal's denser bands, and for heavy atoms may estimate spin–orbit coupling from its effect in r²SCAN."}, "notes": ["VASP repeated G₀W₀ from r²SCAN on the ground state's structure, with its own PAW files, on 2 k-points. VASP also repeated the runs that extrapolate the basis, up to a cutoff of 165 eV in the screening, on a coarse mesh. The corrections for finer meshes and higher cutoffs are our DFT code's."], "caution": "Some of these results are doubtful; see the notes after them.", "structure": {"cell": {"a": 10.183, "b": 5.974, "c": 4.752}, "sites": [["Mg", "4a", 0, 0, 0], ["Mg", "4c", 0.2233, 0.25, 0.4911], ["Si", "4c", 0.4062, 0.25, 0.9259], ["O", "4c", 0.0535, 0.25, 0.722], ["O", "4c", 0.4084, 0.25, 0.266], ["O", "8d", 0.163, 0.5326, 0.2765]], "relaxed_in": "r²SCAN", "starting_structure": "a measured one from the Crystallography Open Database"}, "values": {"band_gap_by_G₀W₀_from_r²SCAN_in_eV": 8.36, "least_direct_gap_by_G₀W₀_from_r²SCAN_in_eV": 8.36, "excess_of_the_least_direct_gap_over_the_band_gap_by_G₀W₀_from_r²SCAN_in_eV": 0}, "notes_on_the_results": {"notes": ["Band gap by G₀W₀: 8.36 eV with VASP's runs in place of those of our DFT code, against 8.39 from our DFT code alone.", "G₀W₀ was repeated only on a coarser k-mesh and with the smaller bases, with no estimate of the repeat's own error. The corrections for finer meshes and for the largest basis are our DFT code's in both results, and are unchecked."]}, "run_times": {"this_calculation": ["VASP, G₀W₀@r²SCAN quasiparticle energies with their ground state, 2 runs (28 atoms, 2 k-points): 4.9 min (752 bands, 100 eV screening cutoff) and 5.0 min (800 bands, 105 eV screening cutoff) on 16 vCPUs.", "VASP, G₀W₀@r²SCAN quasiparticle energies with their ground state (28 atoms, 2 k-points, 1,500 bands, 165 eV screening cutoff): 5.5 min on 60 vCPUs (Intel Xeon).", "Together these used 8.2 vCPU-hours."]}}